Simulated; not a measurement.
{"formula": "MgV4O9", "space_group": "P4/n", "property": "dielectric response", "method": {"name": "r²SCAN+U (U = 1 eV on V) finite displacements for the vibrations and the Born charges, by forces and Berry phases, and HSE06 perturbation theory for the electronic permittivity, at 0 K, in its magnetic order", "program": "dft", "known_error": "In our tests of this method on magnetic insulators in which HSE06 gave a value, most of them with a U, the electronic permittivity was typically 5% from the measured one (12 crystals, whose mean errors reached 10%), and the static one typically 7% (15, many measured at room temperature, whose mean errors reached 21%)."}, "notes": ["Perturbation theory here doesn't take r²SCAN with spin, so the electronic permittivity is HSE06's, on the same structure.", "The indices and the reflectance, at normal incidence, hold well below the gap and above the vibrations, and the polarisability is by Clausius and Mossotti's relation. A single permittivity is a mean over directions, and the single index and the reflectance follow from the mean electronic permittivity. The principal indices are listed lowest first, and the birefringence is their spread.", "Tensors have x along a and y in the plane of a and b, and a Born tensor is that of the atom at its site's listed position, with a row for each direction of the field. An element's sites are numbered in the structure's order.", "The listed frequencies are harmonic, at Γ and transverse, with each degenerate set given once. Stability away from Γ wasn't calculated.", "The remaining notes are on the crystal's structure and ground state.", "r²SCAN+U can choose the wrong magnetic order, or give one to a crystal that really has none.", "A U can give moments to a compound with one d electron that really has none, as it does the metal SrVO₃, and VO₂, whose ions really pair."], "values": {"static_permittivity": 9.98, "electronic_permittivity": 3.84, "ionic_permittivity": 6.13, "refractive_index": 1.96, "principal_refractive_indices": [1.95, 1.95, 1.982], "birefringence": 0.032, "reflectance_below_the_gap": 0.105, "electronic_polarisability_Å3_per_formula_unit": 18.7, "static_permittivity_tensor": [[10.7, 0, 0], [0, 10.7, 0], [0, 0, 8.6]], "electronic_permittivity_tensor": [[3.8, 0, 0], [0, 3.8, 0], [0, 0, 3.93]], "born_charges_e": [{"site": "Mg", "mean": 2.68, "tensor": [[2.58, 0.04, 0], [-0.04, 2.58, 0], [0, 0, 2.89]]}, {"site": "V", "mean": 3.42, "tensor": [[3.18, 0.1, -0.33], [0.11, 3.71, 0.21], [-0.07, 0.12, 3.36]]}, {"site": "O1", "mean": -2.07, "tensor": [[-2.65, -0.07, 0], [0.07, -2.65, 0], [0, 0, -0.9]]}, {"site": "O2", "mean": -1.47, "tensor": [[-1.0, 0.07, 0.54], [0.09, -0.88, -0.33], [0.34, -0.18, -2.52]]}, {"site": "O3", "mean": -2.1, "tensor": [[-2.22, 0.41, 0.37], [0.36, -2.75, 0.16], [0.18, 0.03, -1.33]]}], "infrared_active_frequencies_cm-1": [132, 140, 166, 185, 202, 245, 253, 265, 308, 336, 349, 458, 496, 523, 548, 561, 652, 675, 965, 986], "permittivity_that_each_adds": [0.04, 0.02, 0.85, 1.49, 0.71, 0.22, 0.03, 0.14, 0.02, 0.12, 0.0, 0.0, 0.33, 0.23, 1.59, 0.0, 0.0, 0.1, 0.03, 0.23], "other_optical_frequencies_cm-1": [64, 108, 123, 141, 168, 179, 189, 201, 203, 217, 221, 259, 262, 265, 266, 277, 297, 319, 333, 338, 345, 368, 385, 390, 444, 451, 466, 480, 482, 486, 542, 570, 608, 699, 713, 727, 952, 962, 977, 1015], "highest_polar_longitudinal_frequency_cm-1": 1078}, "structure": {"origin_choice": 2, "cell": {"a": 8.165, "c": 4.821}, "sites": [["Mg", "2c", 0.25, 0.25, 0.317], ["V", "8g", 0.0338, 0.6584, 0.1401], ["O", "2a", 0.25, 0.75, 0], ["O", "8g", 0.0138, 0.3164, 0.5376], ["O", "8g", 0.0472, 0.1455, 0.0426]], "relaxed_in": "r²SCAN+U (U = 1 eV on V)", "starting_structure": "a calculated one from the Alexandria database"}, "ground_state": {"method": "r²SCAN+U", "program": "dft", "energy_above_hull_meV_per_atom": 57, "magnetic_order": "antiferromagnetic"}, "notes_on_the_results": {"notes": ["Of the 6.13 that the ions add to the mean permittivity, 1.59 comes from the vibration at 548 cm⁻¹ (kinetic energy 70% O and 30% V), 1.49 from that at 185 cm⁻¹ (69% O and 28% Mg) and 0.85 from that at 166 cm⁻¹ (62% Mg, 27% O and 11% V). The polar vibrations' mean frequency, weighted by what each adds and taken over inverse squares, is 239 cm⁻¹.", "The lowest optical vibration's kinetic energy is 80% O and 20% V, and the highest one's 74% O and 26% V.", "The structure's symmetry forbids piezoelectricity.", "For comparison, the crystal was relaxed again and calculated wholly in PBEsol, with a U of 2.4 eV on V. Its volume there is 0.1% smaller. That gives a mean electronic permittivity of 4.42 and a static one of 10.4, with the lowest vibration at 70 cm⁻¹. That relaxation, and any run in PBEsol with phonons or Berry phases, count in this record's times, but not in its values."]}, "run_times": {"this_property": ["r²SCAN+U finite-difference Γ-point phonons with their ground state (28 atoms, 48 k-points, spin-polarised): 22 min on 16 vCPUs (AMD EPYC).", "r²SCAN+U single point with Berry-phase polarisation, 8 runs (28 atoms, 96 k-points, spin-polarised): 14 to 22 s each on one H100 GPU, summing to 2.6 min.", "r²SCAN+U single point with Berry-phase polarisation, 16 runs (28 atoms, 96 k-points, spin-polarised): 87 s to 4.5 min each on 16 vCPUs, summing to 41 min.", "HSE06 single point (28 atoms, 16 k-points, spin-polarised): 2.9 min on 16 vCPUs (AMD EPYC).", "HSE06 DFPT permittivity and Born charges with their ground state (28 atoms, 16 k-points, spin-polarised): 13 min on 32 vCPUs (AMD EPYC).", "PBEsol+U single point, 3 runs (28 atoms, spin-polarised): from 40 s (45 k-points) to 62 s (128 k-points) on 4 vCPUs (Intel Xeon), summing to 2.5 min.", "PBEsol+U search for the lowest filling of the orbitals (28 atoms, 8 k-points, spin-polarised, light settings): 12 s on 4 vCPUs (Intel Xeon 6975P-C).", "PBEsol+U relaxation (28 atoms, 45 k-points, spin-polarised, 5 steps): 42 s on 4 vCPUs (Intel Xeon 6975P-C).", "PBEsol+U single point with band energies, 3 runs (28 atoms, 128 k-points, spin-polarised): from 53 s (bands at 6 k-points) to 2.0 min (bands at 10 k-points) on 4 vCPUs, summing to 4.7 min.", "PBEsol+U DFPT Γ-point phonons, permittivity and Born charges with their ground state (28 atoms, 48 k-points, 96-point k-mesh for the field's response in a reduced basis, spin-polarised): 3.0 min on one H100 GPU.", "Together these used 25 vCPU-hours and 5.5 min of an H100."]}}